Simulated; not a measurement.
{"formula": "MgZrNiCu", "space_group": "F-43m", "property": "plasma frequency and Fermi velocity", "method": {"name": "r²SCAN", "program": "The DFT code and BoltzTraP2 26.3.1", "known_error": "In our tests on 28 metals, its plasma frequencies missed the measured ones by 13% in the median and were mostly too high, most of all in the magnets Fe and FeSn, at 1.7 and 2.6 times the measured."}, "notes": ["BoltzTraP2 interpolated the bands from 120 irreducible k-points. The sums over the Fermi surface are at 300 K, without spin–orbit coupling. The plasma frequency is Drude's, unscreened. All electrons are taken to have one mean free path λ, which isn't calculated. Correlations that make electrons heavier are left out."], "structure": {"cell": {"a": 6.281}, "sites": [["Mg", "4a", 0, 0, 0], ["Zr", "4b", 0.5, 0.5, 0.5], ["Ni", "4c", 0.25, 0.25, 0.25], ["Cu", "4d", 0.75, 0.75, 0.75]], "relaxed_in": "r²SCAN", "starting_structure": "a calculated one from the Alexandria database"}, "values": {"plasma_frequency_eV": 4.89, "rms_fermi_velocity_1e5_m_per_s": 4.27, "resistivity_times_mean_free_path_1e-16_ohm_m2": 9.33}, "ground_state": {"method": "r²SCAN", "program": "dft", "energy_above_hull_meV_per_atom": 59, "magnetic_order": "none"}, "notes_on_the_results": {"notes": ["On their own k-mesh, these sums have 0.78 states per eV and atom at the Fermi level."]}, "run_times": {"this_property": ["r²SCAN single point with band energies, 3 runs (4 atoms, 9×9×9 k-mesh): from 7 s (bands at 56 k-points) to 18 s (bands at 320 k-points) on 4 vCPUs (AMD EPYC), summing to 34 s.", "BoltzTraP2, band interpolation and Boltzmann transport, 2 runs (4 atoms, 3 bands): 5 s (56 irreducible k-points) and 5 s (120 irreducible k-points) on 4 vCPUs (Intel Xeon).", "Together these used 2.9 vCPU-minutes."]}}